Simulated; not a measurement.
{"formula": "Pb2ZrTiO6", "space_group": "Cm", "property": "surface energy and band edges", "of": {"face": "(1 1 1)", "terminations": ["half a plane of O, with Pb at 0.22 Å beneath it as cut", "half a plane of O, with Zr at 0.82 Å beneath it as cut"]}, "method": {"name": "r²SCAN on a slab", "program": "dft"}, "notes": ["The cut leaves half of one plane on each side, and a face that ends in a whole plane can have very different values.", "The cut breaks 6.7 Pb–O (2.38 to 2.69 Å), 4.0 Ti–O (1.90 to 2.37 Å) and 4.0 Zr–O (2.01 to 2.15 Å) bonds per nm², besides 5.3 Pb–O (2.97 Å) contacts, for the two new faces together.", "The slab's two sides differ, so its energy and stress are their means, and any pair of numbers is in the order of the terminations.", "The slab is bare and stoichiometric. A learned potential (PET-OMat) chose its cut.", "The values leave out spin–orbit coupling.", "The remaining notes are on the crystal's structure and ground state.", "In a wide-gap oxide of Ti, V, Nb, Ta, Mo or W, the gap in r²SCAN is typically 0 to 15% below the measured edge of absorption, by our tests.", "With spin–orbit coupling a gap in r²SCAN is usually too narrow, so it needn't be nearer the real one than the gap without."], "caution": "Some of these results are doubtful; see the notes after them.", "structure": {"cell": {"a": 5.962, "b": 5.804, "c": 7.983, "beta": 90.44}, "sites": [["Pb", "2a", 0, 0, 0], ["Pb", "2a", 0.001, 0, 0.5207], ["Zr", "2a", 0.4454, 0, 0.2727], ["Ti", "2a", 0.4693, 0, 0.7731], ["O", "2a", 0.3984, 0, 0.0136], ["O", "2a", 0.4001, 0, 0.5399], ["O", "4b", 0.1559, 0.2506, 0.7797], ["O", "4b", 0.1641, 0.2363, 0.2844]], "relaxed_in": "r²SCAN", "starting_structure": "a calculated one from the Alexandria database", "slab": {"atoms": 100, "thickness_A": 18.4, "surface_cell": {"a": 8.32, "b": 9.02, "gamma": 91.0}}}, "values": {"mean_surface_energy_J_per_m2": null, "ionisation_energy_eV": null, "electron_affinity_eV": null}, "ground_state": {"method": "r²SCAN", "program": "dft", "energy_above_hull_meV_per_atom": 29, "magnetic_order": "none"}, "notes_on_the_results": {"notes": ["Those differ slightly, which adds to the error of any difference between the runs, and can by itself fail a check.", "As cut, the slab has an electric field inside, from a polar cut or from charge that passes between its sides, and it wasn't relaxed. Another termination of this face needn't have one. Such a field tilts a slab's levels, and makes its energy depend on its thickness. So its figures are unreliable, and none is given as a value.", "The remaining notes are on the crystal's structure and ground state.", "Another structure of this formula, one from the Materials Project in space group P4mm, lies 8 meV per atom below the crystal."], "on_the_method": {"known_error": "None applies, since it gives no value."}}, "run_times": {"this_property": ["The learned potential PET-OMat, first guess at the structure, which DFT may not use (10 atoms): 7 s on 4 vCPUs (AMD EPYC).", "The learned potential PET-OMat, screening and relaxations of candidate slabs, 6 runs (at most 128 atoms): from 38 s (1 face) to 7.7 min (12 faces) on 16 vCPUs, summing to 15 min.", "r²SCAN single point (30 atoms, 25 k-points, cell with vacuum): 93 s on 4 vCPUs (AMD EPYC).", "r²SCAN single point (30 atoms, 169 k-points, cell with vacuum): 2.8 min on 16 vCPUs (AMD EPYC).", "r²SCAN single point, 8 runs: from 12 s (10 atoms, 100 k-points) to 36 s (40 atoms, 6 k-points, cell with vacuum) on 4 vCPUs (AMD EPYC), summing to 3.1 min.", "r²SCAN single point, 24 runs: from 9 s (20 atoms, 63 k-points) to 6.8 min (100 atoms, 49 k-points, cell with vacuum) on 16 vCPUs (AMD EPYC), summing to 38 min.", "r²SCAN relaxation in a fixed cell, 4 runs (9 k-points, cell with vacuum): from 29 s (40 atoms, 8 steps) to 59 s (60 atoms, 10 steps) on 16 vCPUs (AMD EPYC), summing to 2.7 min.", "r²SCAN single point with band energies, 2 runs (60 atoms, 12 k-points, bands at 29 k-points, cell with vacuum): 64 to 77 s each on 16 vCPUs (AMD EPYC).", "r²SCAN single point with band energies, 2 runs (10 atoms, bands at 1 k-point): 6 s (48 k-points) and 10 s (50 k-points) on 4 vCPUs (AMD EPYC).", "HSE06 single point with band energies (10 atoms, 48 k-points, bands at 1 k-point): 15 s on 16 vCPUs (AMD EPYC).", "HSE06 single point, 2 runs (40 atoms, 6 k-points, cell with vacuum): 38 to 47 s each on 16 vCPUs (AMD EPYC).", "Together these used 17 vCPU-hours.", "These runs were for 11 cuts of its faces together."]}}